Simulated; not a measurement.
{"formula": "Cu6As4S9", "space_group": "P1", "property": "point defect", "of": {"defect": "Fe on As's site", "site": ["As", "1a", 0.8713, 0.2854, 0.3738]}, "method": {"name": "DD-RSH-CAM supercell at one k-point, with the atoms held where r²SCAN left them after a search in PBEsol, and corrected for its size", "program": "VASP 6.6.1, with our DFT code for the band gap and the permittivities, and pydefect 0.10.1 for the correction", "known_error": "Only four levels of V to Ni in semiconductors were checked, which were 0.5 eV from measured ones on average and up to 1.2."}, "notes": ["VASP then ran DD-RSH-CAM on six of the defect's structures and on the perfect cell, with the atoms held. Those are the states that were stable in r²SCAN or might become so, with any other spin that lay lowest in PBEsol but that neither of the two could hold, and the hybrid hasn't tested any other charge. The valence-band top is the perfect cell's highest level, moved by r²SCAN's step from its k-point to the true top, and the gap of 1.3 eV is DD-RSH-CAM's by our DFT code. DD-RSH-CAM's share of exact exchange falls from 100% at short range to 8% at long range, which is the inverse of the crystal's electronic permittivity, and is half way between at 0.4 Å. In our tests DD-RSH-CAM gives Cu₂O its measured gap, but makes those of CuCl, CuBr and CuI 0.5 to 0.8 eV too wide.", "Only the nearest neighbours are listed, so longer bonds may be left out.", "The remaining notes are on the crystal's structure and ground state.", "r²SCAN puts Cu's and Ag's filled d levels too high, so such a compound's gap is typically 0.6 to 1.1 eV too narrow, and can close."], "caution": "Some of these results are doubtful; see the notes after them.", "structure": {"cell": {"a": 9.078, "b": 9.07, "c": 9.829, "alpha": 90.11, "beta": 107.75, "gamma": 109.44}, "sites": [["Cu", "1a", 0, 0, 0], ["Cu", "1a", 0.0441, 0.3502, 0.8063], ["Cu", "1a", 0.1327, 0.0503, 0.3971], ["Cu", "1a", 0.3369, 0.4508, 0.5994], ["Cu", "1a", 0.378, 0.7764, 0.4043], ["Cu", "1a", 0.4468, 0.143, 0.1904], ["Cu", "1a", 0.4979, 0.4978, 0.9969], ["Cu", "1a", 0.5759, 0.1692, 0.6014], ["Cu", "1a", 0.647, 0.5259, 0.3848], ["Cu", "1a", 0.6911, 0.9051, 0.1918], ["Cu", "1a", 0.8043, 0.5962, 0.8066], ["Cu", "1a", 0.8518, 0.9369, 0.6099], ["As", "1a", 0.091, 0.6983, 0.6134], ["As", "1a", 0.1764, 0.3894, 0.2177], ["As", "1a", 0.2558, 0.7536, 0.999], ["As", "1a", 0.2811, 0.0657, 0.7817], ["As", "1a", 0.5095, 0.8319, 0.7843], ["As", "1a", 0.756, 0.2549, 1.0007], ["As", "1a", 0.8713, 0.2854, 0.3738], ["As", "1a", 0.9286, 0.6106, 0.2052], ["S", "1a", 0.054, 0.1022, 0.8004], ["S", "1a", 0.0816, 0.4387, 0.5982], ["S", "1a", 0.1313, 0.7963, 0.3941], ["S", "1a", 0.2015, 0.1509, 0.2019], ["S", "1a", 0.2493, 0.4914, 1.0094], ["S", "1a", 0.3359, 0.1976, 0.6002], ["S", "1a", 0.4014, 0.5328, 0.3963], ["S", "1a", 0.4363, 0.8856, 0.2058], ["S", "1a", 0.4889, 0.2433, 0.9887], ["S", "1a", 0.549, 0.5988, 0.7955], ["S", "1a", 0.5932, 0.9258, 0.5995], ["S", "1a", 0.6343, 0.2735, 0.4048], ["S", "1a", 0.6999, 0.6543, 0.1972], ["S", "1a", 0.7409, 0.9893, 0.9866], ["S", "1a", 0.7831, 0.3352, 0.7942], ["S", "1a", 0.8367, 0.6815, 0.5946], ["S", "1a", 0.8799, 0.0429, 0.4027], ["S", "1a", 0.9964, 0.7473, 0.0107]], "relaxed_in": "r²SCAN", "starting_structure": "a measured one from the Crystallography Open Database"}, "values": {"host_band_gap_eV": 1.28, "stable_charges": [0, -1, -2], "transition_levels": [{"charges": "0/-1", "above_valence_band_eV": null, "below_conduction_band_eV": null}, {"charges": "-1/-2", "above_valence_band_eV": 1.12, "below_conduction_band_eV": 0.15}]}, "ground_state": {"method": "r²SCAN", "program": "our DFT code", "energy_above_hull_meV_per_atom": 32, "magnetic_order": "none"}, "notes_on_the_results": {"notes": ["Those differ slightly, which adds to the error of any difference between the runs, and can by itself fail a check.", "Charges from +1 to −3 were calculated, in a supercell of 76 atoms whose images lie 10.5 Å apart. There, at one mean-value k-point, away from Γ, VASP relaxed 29 defect structures with PBEsol, and then, with r²SCAN, the best at each charge that the defect held. A relaxation stops, often at its first step in the second functional, once it is predicted to gain under 4 meV more in the first or 8 meV in the second, and that gain is counted. One that runs out of steps may have up to 50 meV left. The size correction (after Kumagai and Oba) uses a static permittivity of 13.0 to 15.3 by axis, from our DFT code's perturbation theory with r²SCAN. That functional gives this crystal a direct gap of only 0.52 eV, so the permittivity is a rough one, from a coarse k-mesh that avoids the points of high symmetry. Of three sites it is on the one that is lowest at a charge of −1, by 0.21 and 0.82 eV in PBEsol. Its other charges were started only there, and on another site its levels may differ. Of the eight sites that As has, only three were calculated.", "A carrier that is widely spread in r²SCAN isn't shown to be localised in the hybrid. In so small a cell its exchange with itself and the size correction then make its level too deep, so that isn't settled. In our tests such acceptors came out 0.15 to 0.35 eV deeper than measured.", "As the Fermi level rises through the gap, the defect's charge goes from 0 to −1, then −2. (0/−1) isn't settled, and came out 0.37 eV above the valence-band top and 0.90 eV below the conduction-band bottom. (−1/−2) lies 1.12 eV above the valence-band top and 0.15 eV below the conduction-band bottom. No positive state was found to be stable in the gap.", "Counting from the valence-band top, the study from r²SCAN's energies, in HSE06's gap of 1.1 eV, has (0/−1) not settled; (−1/−2) at 0.82 eV. That puts (−1/−2) 0.29 eV below HSE06's conduction-band bottom.", "At a charge of −1, with four unpaired electrons and 83% of the atoms' spin on one Fe, it has 3 S at 2.17 to 2.29 Å, where As had 3 S at 2.23 to 2.47 Å, and lies 0.4 Å off the site. At a charge of −2, with three unpaired electrons and 85% of the atoms' spin on one Fe, it has 3 S at 2.19 to 2.31 Å and 1 As at 2.47 Å, where As had 3 S at 2.23 to 2.47 Å, and lies 0.4 Å off the site, and one As atom has moved 0.8 Å towards the defect's site. At a charge of 0, with three unpaired electrons and 72% of the atoms' spin on one Fe, it has 3 S at 2.17 to 2.28 Å, where As had 3 S at 2.23 to 2.47 Å, and lies 0.4 Å off the site.", "In DD-RSH-CAM some of the charge is in a band at a charge of +1, so that state is left out.", "At a charge of −2, DD-RSH-CAM leaves a force of 1.4 eV/Å, net of any in the perfect cell, on an atom, so that state might gain up to some tenths of an eV by relaxing.", "Where Fe has a partly filled d or f shell, its levels are less sure, since its structures and spins come from semilocal functionals, and a hybrid too can misplace such a shell. That near the conduction-band bottom, and at so high a charge, (−1/−2) may not lie in the gap at all, given the error of the correction for the cell's size."]}, "run_times": {"this_property": ["Our DFT code, r²SCAN DFPT permittivity and Born charges with their ground state (38 atoms, 60 k-points, further k-points of its own for the field's response): 16 min on 16 vCPUs (AMD EPYC).", "Our DFT code, RPA@r²SCAN dielectric matrix at one q-point with its ground state (38 atoms, 1 k-point, 3,012 empty bands, 100 eV screening cutoff): 3.5 min on 16 vCPUs (Intel Xeon).", "Our DFT code, DD-RSH-CAM single point (38 atoms, 12 k-points): 11 min on 32 vCPUs (Intel Xeon).", "Our DFT code, DD-RSH-CAM's screened stand-in single point with band energies (38 atoms, 12 k-points, bands at 3 k-points): 14 min on 32 vCPUs (Intel Xeon).", "Our DFT code, r²SCAN single point (38 atoms, 18 k-points): 11 s on 16 vCPUs (AMD EPYC).", "Our DFT code, HSE06 single point with band energies (38 atoms, 12 k-points, bands at 3 k-points): 6.2 min on 32 vCPUs (AMD EPYC).", "Our DFT code, r²SCAN single point with band energies (38 atoms, 36 k-points, bands at 4 k-points): 49 s on 16 vCPUs (AMD EPYC).", "Our DFT code, r²SCAN DFPT permittivity and Born charges with their ground state (38 atoms, 12 k-points): 25 min on 16 vCPUs (AMD EPYC).", "Our DFT code, r²SCAN DFPT Γ-point phonons with their ground state (38 atoms, 12 k-points): 8.3 min on 16 vCPUs (AMD EPYC).", "pydefect, finite-size charge corrections, 38 runs: 2 to 3 s each on 4 vCPUs, summing to 85 s.", "Its runs, timed or not, include those on the perfect crystal, and the semilocal search for the defect's structures."]}}